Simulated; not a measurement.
{"formula": "Ag3PO4", "space_group": "R3c", "property": "spin–orbit splittings at the band edges", "method": {"name": "r²SCAN with spin–orbit coupling", "program": "dft", "known_error": "In our tests on 11 semiconductors with no atom heavier than tellurium, r²SCAN's split-off energies were typically 5% under the measured ones (in Carrier and Wei, arXiv:cond-mat/0403409), while its gaps are usually too narrow, and its spin splittings have had only one test against measurement (Sakano et al., arXiv:1205.3005)."}, "notes": ["The bands, and so the gap, were made self-consistent with spin–orbit coupling, with no atom moved.", "Coordinates of k are in the reciprocal axes of the conventional cell.", "The remaining notes are on the crystal's structure and ground state.", "r²SCAN puts Cu's and Ag's filled d levels too high, so such a compound's gap is typically 0.8 to 1.5 eV too narrow, and can close."], "caution": "Some of these results are doubtful; see the notes after them.", "values": {"r²SCAN_gap_without_the_coupling_eV": 0.94, "r²SCAN_gap_with_the_coupling_eV": 0.93, "valence_top_at": "near k = (0.48, 0.48, 0)", "conduction_bottom_at": "Γ", "valence_spin_splitting_meV": 6, "valence_spin_splitting_coefficient_α_eV_Å": 0.09, "conduction_spin_splitting_meV": 0, "conduction_spin_splitting_coefficient_α_eV_Å": "under 0.05"}, "structure": {"cell": {"a": 8.51, "c": 10.457}, "sites": [["Ag", "18b", 0.0337, 0.2652, 0], ["P", "6a", 0, 0, 0.2318], ["O", "6a", 0, 0, 0.0815], ["O", "18b", 0.087, 0.1984, 0.2785]], "relaxed_in": "r²SCAN", "starting_structure": "a calculated one from the Alexandria database"}, "ground_state": {"method": "r²SCAN", "program": "dft", "energy_above_hull_meV_per_atom": 10, "magnetic_order": "none"}, "notes_on_the_results": {"notes": ["r²SCAN's gap with the coupling, 0.93 eV, is well under HSE06's with spin–orbit coupling, 2.01, which can make the spin splittings many times too large.", "Without the coupling, neither edge is a threefold level that lies clear of the other bands, so no split-off energy is given.", "Spins at the valence edge: the band's two branches lie 5.6 meV apart. The edge lies 0.031 Å⁻¹ from the zone-boundary point k = (0, 0.5, 1), where time reversal makes them meet, and 1.7 meV higher than the band there. Near that point they part by 2αk, with a linear coefficient α of 0.09 eV Å along [1 0 0] and next to nothing across it. The spins keep mostly to one axis, roughly along [1 2 −2]. Their component along it makes up 97% of their squared length, with each direction of k weighted by its splitting squared. By the same measure, Rashba's pattern makes up 43%. The points that are equivalent to it, or nearly, have other axes, and over them all the share is 54%.", "Spins at the conduction edge: the band's two branches lie within 1 meV of each other. Near Γ they have no splitting that is linear in k, or one with a coefficient under 0.05 eV Å.", "The remaining notes are on the crystal's structure and ground state.", "The crystal lies 10 meV per atom above another structure of this formula, one built by analogy with a form of Ag₃VO₄, in space group C2/c."]}, "run_times": {"this_property": ["r²SCAN+SOC single point with band energies (16 atoms, 80 k-points, with a search for the band edges over many further k-points): 43 s on 16 vCPUs (AMD EPYC)."]}}